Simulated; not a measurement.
{"formula": "Bi2GeS4", "space_group": "R-3m", "property": "vacancy", "of": {"defect": "Bi vacancy", "charge": 0}, "method": {"name": "r²SCAN+rVV10 supercell, relaxed in a fixed cell", "program": "dft", "known_error": "In 25 pure metals the vacancy's energy was 0.3 eV from the measured one on average and up to 1.1 eV off, and five vacancies other than O's in compounds with a gap were 0.2 to 1.1 eV too low; no alloy or metallic compound was checked, and of magnetic compounds only two oxides, whose O vacancies were 0.3 and 0.9 eV too high."}, "notes": ["It is in a supercell of 63 atoms that repeats every 11.9 Å.", "In the compound the chemical potential of Bi is at most its element's, and wherever it is lower, the vacancy costs less by as much.", "Only the neutral defect was calculated, though in a crystal with a gap a charged one may cost less.", "The values leave out spin–orbit coupling.", "The remaining notes are on the crystal's structure and ground state.", "The ground state's two gaps alone don't show whether spin–orbit coupling has inverted the bands.", "Without spin–orbit coupling, the gap in r²SCAN+rVV10 of a compound of Pb, Bi or Po can be far wider than the real one, as it is in PbTe and Bi₂Te₃.", "With spin–orbit coupling a gap in r²SCAN+rVV10 is usually too narrow, unless the bands are inverted, so it needn't be nearer the real one than the gap without."], "caution": "The crystal's structure or ground state is in some doubt; see the notes after the results.", "structure": {"cell": {"a": 3.959, "c": 37.547}, "sites": [["Bi", "6c", 0, 0, 0.4238], ["Ge", "3a", 0, 0, 0], ["S", "6c", 0, 0, 0.1294], ["S", "6c", 0, 0, 0.2936]], "relaxed_in": "r²SCAN+rVV10", "starting_structure": "a calculated one, made by putting other elements into a structure from the Materials Project or the Crystallography Open Database and relaxing it with the learned potential PET-OMat"}, "values": {"formation_energy_with_its_atom_put_in_its_element_eV": 2.52, "the_same_with_no_atom_moved_eV": 3.95, "element_as": "rhombohedral Bi (space group R-3m)", "change_of_net_moment_muB": 1.0}, "ground_state": {"method": "r²SCAN+rVV10", "program": "dft", "energy_above_hull_meV_per_atom": 68, "magnetic_order": "none"}, "notes_on_the_results": {"notes": ["Relaxing moves the nearest atoms: 6 S by between 1.24 Å inwards and 0.32 Å outwards. The distances that shorten by 0.4 Å or more, to under 3.6 Å, are 1 S–S from 4.07 to 2.09 Å, 1 S–S from 3.96 to 3.37 Å and 1 S–S from 4.07 to 3.56 Å.", "The crystal's gap in r²SCAN+rVV10 is 0.93 eV, and the vacancy leaves 1.0 empty states in it, about 0.3 eV above the valence band.", "The vacancy is set against the supercell relaxed without it, which lies 0.05 eV under the undistorted crystal. One Bi lies 8.9 Å away, about as far as the supercell reaches, yet its bond to one S, which is 6.3 Å from the defect, goes from 2.92 to 2.80 Å. So the distortion may be that of the defect and its copies together, and a lone one's may differ. A learned potential (PET-OMat) gave DFT its first guess. It also pushed the atoms around this vacancy to look for other minima, and the lowest that it reached in that way led DFT to the form that counts. Such a search can miss a still lower one. Five further starting structures for DFT had a new bond between two of the vacancy's anions, or one anion moved into the empty site. Those gave no clearly lower form. Also relaxed: the same site from a starting structure with an anion in the empty site, 0.01 eV higher (its largest move is S's 2.55 Å, its shortest new contact is S–S at 2.08 Å and its highest filled level lies about 1.2 eV above the valence band); the same site from a starting structure with bonded anions, 0.04 eV higher (its largest move is S's 2.30 Å and its shortest new contact is S–S at 2.01 Å); the same site from the undistorted crystal, 0.10 eV higher (its largest move is S's 0.49 Å); the same site from a starting structure with an anion in the empty site, 0.18 eV higher; the same site from its first guess, 0.20 eV higher; the same site from a starting structure with bonded anions, 0.50 eV higher.", "The remaining notes are on the crystal's structure and ground state.", "Another structure of this formula, one built by analogy with a form of PbBi₂S₄, in space group Pnma, lies 9 meV per atom below the crystal."]}, "run_times": {"this_property": ["The learned potential PET-OMat, relaxations of a supercell with a vacancy (62 atoms, 1 defect position): 50 s on 16 vCPUs (AMD EPYC).", "r²SCAN+rVV10 relaxation in a fixed cell, 14 runs (6 k-points): from 51 s (62 atoms, 9 steps) to 2.1 min (62 atoms, 20 steps) on 16 vCPUs, summing to 19 min.", "r²SCAN+rVV10 single point, 23 runs: from 30 s (62 atoms, 6 k-points, spin-polarised) to 81 s (62 atoms, 15 k-points, spin-polarised) on 16 vCPUs, summing to 17 min.", "r²SCAN+rVV10 single point, 2 runs (7 atoms): 6 s (54 k-points) and 18 s (135 k-points) on 4 vCPUs (Intel Xeon).", "Together these used 9.9 vCPU-hours.", "Its runs, timed or not, include those on the perfect crystal, but not any shared ones behind its element's energy."]}}